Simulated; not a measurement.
{"formula": "Cs2AgBiBr6", "space_group": "Fm-3m", "property": "surface energy and band edges", "of": {"face": "(1 0 0)", "terminations": ["AgBiBr4, with Cs2Br2 at 2.81 Å beneath it as cut", "Cs2Br2, with AgBiBr4 at 2.81 Å beneath it as cut"]}, "method": {"name": "r²SCAN+rVV10 on a slab, with HSE06 for the band edges that are marked so", "program": "dft", "known_error": "We haven't tested such a face's values against measurement."}, "notes": ["The cut breaks 12.7 Cs–Br (3.97 Å), 1.6 Ag–Br (2.78 Å) and 1.6 Bi–Br (2.84 Å) bonds per nm², for the two new faces together.", "The slab's two sides differ, so its energy and stress are their means, and any pair of numbers is in the order of the terminations.", "The slab is bare and stoichiometric. A learned potential (PET-OMat) chose its cut and starting positions, from which r²SCAN+rVV10 relaxed it, with its middle held. A reconstruction may have been missed.", "The remaining notes are on the crystal's structure and ground state.", "r²SCAN+rVV10 puts Cu's and Ag's filled d levels too high, so such a compound's gap is typically 1 to 2 eV too narrow, and can close.", "With spin–orbit coupling a gap in r²SCAN+rVV10 is usually too narrow, so it needn't be nearer the real one than the gap without."], "values": {"mean_surface_energy_J_per_m2": 0.26, "ionisation_energy_eV": null, "electron_affinity_eV": null, "mean_tensile_surface_stress_averaged_over_directions_N_per_m": 0.3, "outer_atoms_move_out_from_slab_middle_A": [{"Ag": -0.04, "Bi": 0.0, "Br": -0.09}, {"Br": {"least": 0.01, "greatest": 0.18}, "Cs": -0.48}]}, "structure": {"cell": {"a": 11.236}, "sites": [["Cs", "8c", 0.25, 0.25, 0.25], ["Ag", "4a", 0, 0, 0], ["Bi", "4b", 0.5, 0.5, 0.5], ["Br", "24e", 0.2472, 0, 0]], "relaxed_in": "r²SCAN+rVV10", "starting_structure": "a calculated one from the Materials Project", "slab": {"atoms": 40, "thickness_A": 22.5, "surface_cell": {"a": 7.94, "b": 7.94, "gamma": 90.0}}}, "ground_state": {"method": "r²SCAN+rVV10", "program": "dft", "energy_above_hull_meV_per_atom": 0, "magnetic_order": "none"}, "notes_on_the_results": {"notes": ["Once relaxed, the slab seems to have an electric field inside, which tilts its levels from one face to the other. So its levels are unreliable, and aren't given as values.", "The values leave out spin–orbit coupling, which takes the crystal's gap from 1.60 to 1.32 eV, and can move both band edges.", "Another cut of this face gives 0.29 J/m²."]}, "run_times": {"this_property": ["The learned potential PET-OMat, first guess at the structure, which DFT may not use (10 atoms): 7 s on 4 vCPUs (AMD EPYC).", "The learned potential PET-OMat, screening and relaxations of candidate slabs, 3 runs (at most 128 atoms): from 89 s (1 face) to 6.9 min (8 faces) on 16 vCPUs (AMD EPYC), summing to 11 min.", "r²SCAN+rVV10 relaxation in a fixed cell, 7 runs (cell with vacuum): from 26 s (40 atoms, 9 k-points, 2 steps) to 2.4 min (40 atoms, 6 k-points, 13 steps) on 16 vCPUs (Intel Xeon), summing to 6.1 min.", "r²SCAN+rVV10 single point, 7 runs (cell with vacuum): from 18 s (30 atoms, 9 k-points) to 31 s (50 atoms, 6 k-points) on 16 vCPUs (Intel Xeon), summing to 2.7 min.", "r²SCAN+rVV10 single point, 7 runs: from 14 s (10 atoms, 45 k-points) to 60 s (30 atoms, 4 k-points, cell with vacuum) on 4 vCPUs (Intel Xeon), summing to 4.4 min.", "r²SCAN+rVV10 single point with band energies, 3 runs (cell with vacuum): from 24 s (40 atoms, 9 k-points, bands at 10 k-points) to 61 s (40 atoms, 9 k-points, bands at 16 k-points) on 16 vCPUs (Intel Xeon), summing to 2.4 min.", "r²SCAN+rVV10 single point with band energies (10 atoms, 3×3×3 k-mesh, bands at 1 k-point): 9 s on 4 vCPUs (Intel Xeon).", "HSE06 single point with band energies (10 atoms, 3×3×3 k-mesh, bands at 3 k-points): 16 s on 16 vCPUs (Intel Xeon).", "HSE06 single point, 3 runs (30 atoms, 4 k-points, cell with vacuum): 41 s to 1.7 min each on 16 vCPUs (Intel Xeon), summing to 3.8 min.", "Together these used 7.2 vCPU-hours.", "These runs were for 4 cuts of its faces together."]}}